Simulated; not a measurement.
{"formula": "Na3Cd2RuO6", "space_group": "C2/m", "property": "effective masses", "method": {"name": "r²SCAN without spin–orbit coupling or phonons, as the bare bands' conductivity masses, averaged over each edge's carriers at 300 K", "program": "The DFT code and BoltzTraP2 26.3.1", "known_error": "We have no test on magnets or on bands as narrow as its holes', whose masses depend strongly on the functional, and whose real carriers often hop as small polarons."}, "notes": ["A carrier's mass is the harmonic mean over directions.", "The distance to the next band is the least at one k-point, among the states within 0.1 eV of the edge.", "The masses are averaged over magnetic domains.", "The moments are held in their order, which a real crystal may have lost at 300 K. Another order, even of nearly the same energy, can halve or double a heavy mass.", "Values are capped at 50 mₑ. A heavier mass is only rough, and the interpolation's noise can make it far too light.", "The remaining notes are on the crystal's structure and ground state.", "r²SCAN can choose the wrong magnetic order, or give one to a crystal that really has none."], "caution": "Some of these results are doubtful; see the notes after them.", "values": {"electron_mass_mₑ": 2.7, "electron_masses_by_direction_mₑ": {"along b": 1.2, "along a": 3.5, "normal to the ab plane": "over 50"}, "electron_density_of_states_mass_mₑ": 8.1, "effective_density_of_conduction_states_at_300_K_per_cm3": 5.8e+20, "distance_to_the_next_conduction_band_of_its_spin_eV": 0.12, "hole_mass_mₑ": 5.2, "hole_masses_by_direction_mₑ": {"along b": 2.9, "at 3° from a": 5.7, "at 3° from the normal to the ab plane": 18}, "hole_density_of_states_mass_mₑ": 9.6, "effective_density_of_valence_states_at_300_K_per_cm3": 7.4e+20, "distance_to_the_next_valence_band_of_its_spin_eV": 0.04}, "structure": {"cell": {"a": 5.658, "b": 9.763, "c": 5.675, "beta": 109.98}, "sites": [["Na", "2a", 0, 0, 0], ["Na", "4g", 0, 0.3337, 0], ["Cd", "4h", 0, 0.1671, 0.5], ["Ru", "2d", 0, 0.5, 0.5], ["O", "4i", 0.2821, 0, 0.707], ["O", "8j", 0.2162, 0.3552, 0.7158]], "relaxed_in": "r²SCAN", "starting_structure": "a calculated one, made by putting other elements into a structure from the Materials Project or the Crystallography Open Database and relaxing it with the learned potential PET-OMat"}, "ground_state": {"method": "r²SCAN", "program": "dft", "energy_above_hull_meV_per_atom": 12, "magnetic_order": "antiferromagnetic"}, "notes_on_the_results": {"notes": ["Electrons: 1.24 mₑ along b, 3.53 along a and 100 normal to the ab plane, with a harmonic mean of 2.73. Their density-of-states mass, with all bands and valleys, is 8.08 mₑ. At the edge's own wavevector, the next band of its spin lies 0.29 eV higher. Among the states within 0.1 eV of the edge, that vertical distance falls to about 0.12 eV.", "HSE06 puts a band edge in another valley, so the masses may differ from these.", "The gap of these bands, 1.33 eV, is well under HSE06's, 2.52, so their edges may be other states than the real ones, or have other shapes.", "The magnetic cell is twice as large as the crystal's primitive cell. That folds the bands, so the next band can be the same one, brought from another wavevector.", "The remaining notes are on the crystal's structure and ground state.", "A non-collinear magnetic order, of which none was calculated, is likely to be lower.", "Without a U, the gap in r²SCAN of a compound with moments on an open d shell can be several times too narrow.", "The ground state leaves out spin–orbit coupling, which is strong on Ru, and can change or remove the moments, and with them the order and any gap."]}, "run_times": {"this_property": ["r²SCAN single point with band energies, 6 runs (24 atoms, 144 k-points, spin-polarised): from 29 s (bands at 1 k-point) to 4.5 min (bands at 320 k-points) on 16 vCPUs (Intel Xeon), summing to 13 min.", "BoltzTraP2, band interpolation and Boltzmann transport (24 atoms, 16 bands, 550 irreducible k-points): 11 s on 4 vCPUs (AMD EPYC).", "Together these used 3.4 vCPU-hours."]}}